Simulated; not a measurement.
{"title": "Co-reactant's ligand exchange, on α-cristobalite SiO₂(101) with 4.9 single silanols per nm²: first Si(nPr)(OMe)₃ binds at O–H and loses OMe as MeOH; and in this step H₂O replaces the grafted group's nPr with OH, releasing C₃H₈", "sort": "co-reactant's ligand exchange", "process": "Steps of this sort occur in a co-reactant's half-cycle of atomic layer deposition. These molecules and this surface are one of many combinations that were calculated for comparison, and need not be a working process.", "equation": "O–Si(nPr)(OMe)₂* + H₂O → O–Si(OH)(OMe)₂* + C₃H₈", "notation": "A star marks what is bound to the surface. The atoms before a grafted atom count the surface's hydrogens that its ligands have taken, and it may be bonded to more. nPr is propyl and OMe is methoxo.", "surface": "α-cristobalite SiO₂(101) with 4.9 single silanols per nm², carrying the product of O–H* + Si(nPr)(OMe)₃ → O–Si(nPr)(OMe)₂* + MeOH. Its Si atom is bonded to one O of the face's own", "molecules": ["Si(nPr)(OMe)₃, trimethoxy(propyl)silane", "H₂O, water", "C₃H₈, propane"], "series": [{"series": "on α-cristobalite SiO₂(101) with 4.9 single silanols per nm²: first Si(OMe)₃L binds at O–H and loses OMe as MeOH; and in this step H₂O replaces the grafted group's L with OH, releasing HL", "what_changes": "the ligand L", "here": "nPr"}, {"series": "on α-cristobalite SiO₂(101) with 4.9 single silanols per nm²: first Si(nPr)(OMe)₃ binds at O–H and loses OMe as MeOH; and in this step H₂O replaces the grafted group's L with OH, releasing HL", "what_changes": "which ligand L reacts", "here": "nPr"}], "method": {"slab": "The slab was cut from the bulk crystal, with two sheets of tetrahedra. Its lowest layers are held at the bulk's places, and their cut bonds are capped with H. Its top was annealed with the learned potential PET-MAD-S 1.6, and r²SCAN+rVV10 then chose among several forms. The cell has r²SCAN+rVV10's own lattice constants. For this record DFT relaxed all but the 40 held atoms of the slab's 132 (Si₃₃C₅H₂₈O₆₆), in a periodic cell of 12.86 by 12.86 Å at 99° (1.63 nm²) that is 27.5 Å high.", "dft": "Plane-wave PAW DFT in our DFT code, with a cutoff of 540 eV (around which the plane waves fade out), the Γ point alone, Gaussian smearing of 0.01 eV and a dipole correction. Each gas is one molecule in a box, at the same cutoff. Structures were converged on r²SCAN+rVV10's own forces, to 0.03 eV/Å unless a doubt says otherwise, by our optimiser, in which a learned potential only chooses the next point. Each energy is then a single point with a search for lower electronic states, magnetic ones included. The values in HSE06-D3(BJ), rev-vdW-DF2, RPBE and ωB97M-V are such single points on r²SCAN+rVV10's structures, and not those methods' own minima or saddles. RPBE has no dispersion term, so can put a state that dispersion binds, as it does a large adsorbed molecule, far too high.", "search": "Paths were searched with the potential PET-MAD (PET-MAD-S 1.6, learned from r²SCAN without spin), with D3(BJ) added. From 2 choices of reacting atoms it relaxed 224 poses with the bonds half made, tried to climb from 32 of them to saddles, and drove the bonds from 20 other starts, and found 44 paths, repeats included. The choices were of these sorts: at the grafted Si, with the molecule's hydrogen going straight to the nPr; at the grafted Si, with the molecule's proton passed on by an OH bonded to one Si. A second learned potential made 164 further searches for saddles and relaxed 200 poses of the adsorbed gas. 4 of the lowest paths were then tried in DFT. The record gives one that runs downhill from the gas if there is one, and otherwise the lowest, preferring those without side reactions. Each saddle has a negative curvature in DFT, and was followed down on both sides. A lower path, or another reaction altogether, may exist. Any barrier between the gas and the path's start wasn't searched for in DFT. For the adsorbed gas, DFT also began from a like step's form, with this step's elements put in and relaxed on a learned potential.", "clusters": "A value “on a cluster” is the slab's in ωB97M-V, plus the named method's less ωB97M-V's on C3H12O4Si, which is cut from each structure around the reacting atoms, with H on its 3 cut bonds. A gas is its own cluster. Those runs are our DFT code's, all-electron and scalar-relativistic, with the functionals in x2c-TZVPPall with added diffuse functions, and with no counterpoise correction. CCSD(T) is on restricted Hartree–Fock orbitals, with a frozen core and frozen natural orbitals, in x2c-TZVPPall, and MP2 adds the step to x2c-QZVPPall with diffuse functions, without extrapolating. Whatever the cluster leaves out, such as most of a molecule's binding by dispersion, stays the hybrid's. As a test of the cut, the change from r²SCAN+rVV10 to ωB97M-V in the barrier differs by 0.07 eV between cluster and slab, or 3% of that value.", "zero_point_terms": "They are harmonic, from the vibrations of 17 atoms at and around the reacting bonds, with all the others held. Each is for r²SCAN+rVV10's own states, and needn't suit a method whose value is between others.", "warnings": "The optimiser's points go through the program's interface for dynamics, which can warn of a trajectory's energy whenever the search jumps to an unrelated structure. A real change of electronic state at a given structure shows against its single point, and is then listed as a doubt."}, "known_errors": ["This sort of step missed our check against measurements. Against 4 measured apparent activation energies, of silanes with silica's OH and of water with Al–CH₃, with zero-point terms added, r²SCAN+rVV10 was off by 0.27 eV on average (31% of their mean size), and too low in 2. On the same structures the error was 0.26 eV (30%) in HSE06-D3(BJ), 0.28 eV (33%) in rev-vdW-DF2, 0.48 eV (56%) in RPBE. Of 5 differences over 0.3 eV between those cases, r²SCAN+rVV10 had the right sign in 3, and was off by 0.45 eV (55%) on average. One reference was measured in supercritical CO₂, and one is our slope through two measured rates. No barrier of a metal precursor, or on a nitride, was checked. As a rough test of energies, one molecule's ligand exchanges in r²SCAN+rVV10 released this share of a whole cycle's measured heat, which includes the film's condensation: 72% for Al₂O₃.", "In 97 random steps of this kind, searched with one potential, a second search with twice the tries found a path more than 0.1 eV lower, or one with no barrier, in 16, where barriers averaged 0.9 eV. Three slower ones hadn't ended, and neither search can find a mechanism that wasn't among its routes.", "On our structures, mostly of non-metals, VASP's single points repeated 133 of r²SCAN+rVV10's barriers to 0.008 eV on average (1% of their mean size), and 159 reaction energies to 0.012 eV (1%). A finer k-mesh moved such values by under 0.01 eV on average (under 1%), and by 0.17 eV at most.", "Energies are electronic ones, extrapolated to no smearing, with no zero-point, thermal or entropy terms and no spin–orbit coupling. They hold for this slab and coverage, and the slab's size wasn't varied for this case."], "doubts": ["Some of these results are doubtful; see the notes after them."], "reacting_bonds": {"site_and_mechanism": "at the grafted Si, with the molecule's hydrogen going straight to the nPr", "bonds_to_form": ["H134–C115", "Si112–O133"], "bonds_to_break": ["O133–H134", "Si112–C115"]}, "outcome": "One saddle was found on the path.", "values": [{"quantity": "barrier", "definition": "The energy of the saddle less that of the adsorbed complex. The path itself starts 0.62 eV above the latter, and no barrier between those two was calculated.", "eV": {"r²SCAN+rVV10": 2.42, "CCSD(T) on a cluster": 2.66, "HSE06-D3(BJ)": 2.55, "rev-vdW-DF2": 2.4, "RPBE": 2.43, "ωB97M-V": 2.58}, "agreement": "The slab's 4 methods with dispersion span 0.18 eV, or 7% of r²SCAN+rVV10's value.", "zero_point_term_to_add_eV": {"r²SCAN+rVV10": -0.14}}, {"quantity": "saddle's energy from the gas", "definition": "The energy of the saddle less that of the reactants apart. It's negative where the saddle lies below the gas's level.", "eV": {"r²SCAN+rVV10": 1.67, "CCSD(T) on a cluster": 2.01, "HSE06-D3(BJ)": 1.84, "rev-vdW-DF2": 1.71, "RPBE": 2.1, "ωB97M-V": 1.92}, "agreement": "The slab's 4 methods with dispersion agree on the sign, and span 0.25 eV, or 15% of r²SCAN+rVV10's value. RPBE, without dispersion, has the same sign as r²SCAN+rVV10.", "zero_point_term_to_add_eV": {"r²SCAN+rVV10": -0.02}}, {"quantity": "reverse barrier", "definition": "The energy of the saddle less that of the path's end.", "eV": {"r²SCAN+rVV10": 3.07, "CCSD(T) on a cluster": 3.36, "HSE06-D3(BJ)": 3.12, "rev-vdW-DF2": 2.94, "RPBE": 3.06, "ωB97M-V": 3.24}, "agreement": "The slab's 4 methods with dispersion span 0.30 eV, or 10% of r²SCAN+rVV10's value.", "zero_point_term_to_add_eV": {"r²SCAN+rVV10": -0.12}}, {"quantity": "adsorption energy", "definition": "The energy of the adsorbed complex less that of the reactants apart. It's negative where the gas binds, before it reacts. Only places near the reacting sites were searched.", "eV": {"r²SCAN+rVV10": -0.75, "CCSD(T) on a cluster": -0.66, "HSE06-D3(BJ)": -0.71, "rev-vdW-DF2": -0.69, "RPBE": -0.32, "ωB97M-V": -0.66}, "agreement": "The slab's 4 methods with dispersion agree on the sign, and span 0.09 eV, or 12% of r²SCAN+rVV10's value. RPBE, without dispersion, has the same sign as r²SCAN+rVV10.", "zero_point_term_to_add_eV": {"r²SCAN+rVV10": 0.13}}, {"quantity": "reaction energy", "definition": "The energy of the products apart less that of the reactants apart. It's negative where the step releases energy. The surface after was relaxed from this path's end, and may not be in its lowest form.", "eV": {"r²SCAN+rVV10": -1.07, "CCSD(T) on a cluster": -1.03, "HSE06-D3(BJ)": -0.96, "rev-vdW-DF2": -0.98, "RPBE": -1.4, "ωB97M-V": -0.99}, "agreement": "The slab's 4 methods with dispersion agree on the sign, and span 0.11 eV, or 10% of r²SCAN+rVV10's value. RPBE, without dispersion, has the same sign as r²SCAN+rVV10.", "zero_point_term_to_add_eV": {"r²SCAN+rVV10": 0.05}}, {"quantity": "reaction energy to the lowest product found", "definition": "The same equation's energy, to the lowest product of a separate search over sites and conformers, which a learned potential proposed and DFT relaxed. No path to that product was calculated. This case's series take this value. Its route or site, before it relaxed: at the grafted Si, with the molecule's proton passed on by an OH bonded to one Si. In it O105 is bonded to H134 and Si82; Si112 is bonded to O129, O98, O124 and O133; O133 is bonded to H135 and Si112; H134 is bonded to O105.", "eV": {"r²SCAN+rVV10": -1.15, "HSE06-D3(BJ)": -1.04, "rev-vdW-DF2": -1.04, "RPBE": -1.41, "ωB97M-V": -1.07}, "agreement": "The slab's 4 methods with dispersion agree on the sign, and span 0.11 eV, or 10% of r²SCAN+rVV10's value. RPBE, without dispersion, has the same sign as r²SCAN+rVV10."}, {"quantity": "reaction energy before anything leaves", "definition": "The energy of the path's end less that of the reactants apart.", "eV": {"r²SCAN+rVV10": -1.4, "CCSD(T) on a cluster": -1.35, "HSE06-D3(BJ)": -1.27, "rev-vdW-DF2": -1.24, "RPBE": -0.96, "ωB97M-V": -1.32}, "agreement": "The slab's 4 methods with dispersion agree on the sign, and span 0.16 eV, or 11% of r²SCAN+rVV10's value. RPBE, without dispersion, has the same sign as r²SCAN+rVV10.", "zero_point_term_to_add_eV": {"r²SCAN+rVV10": 0.1}}, {"quantity": "desorption energy of what leaves", "definition": "The energy of the products apart less that of the path's end. It includes the surface's relaxation afterwards, and no barrier to it was searched for.", "eV": {"r²SCAN+rVV10": 0.33, "CCSD(T) on a cluster": 0.32, "HSE06-D3(BJ)": 0.32, "rev-vdW-DF2": 0.25, "RPBE": -0.44, "ωB97M-V": 0.33}, "agreement": "The slab's 4 methods with dispersion agree on the sign, and span 0.08 eV, or 24% of r²SCAN+rVV10's value. RPBE, without dispersion, has the opposite sign to r²SCAN+rVV10.", "zero_point_term_to_add_eV": {"r²SCAN+rVV10": -0.05}}], "rate_constants": {"about": "log₁₀ of rates in s⁻¹ over one saddle at one site, by harmonic transition-state theory. Each takes its method's energies, and r²SCAN+rVV10's quantum vibrations of the atoms that the zero-point terms cover, with those under 50 cm⁻¹ raised to that. The spread is that of the methods with dispersion. It isn't the whole error, since tunnelling, other paths, anharmonic motion and the other atoms' entropy are left out. None is given where a barrier is too low for the theory, or from a molecule that the method binds by under 3kT. They haven't been checked against measurements, and aren't rates of growth or etching.", "tables": [{"of": "From the gas over the saddle. It's for a free site and an ideal gas at 1 Torr, and holds while adsorbed molecules mostly desorb again. None is given where they would mostly fill the site.", "rates": [{"celsius": 100, "log10_per_second": {"r²SCAN+rVV10": -20.1, "CCSD(T) on a cluster": -24.6, "HSE06-D3(BJ)": -22.4, "rev-vdW-DF2": -20.5, "RPBE": -25.9, "ωB97M-V": -23.4}, "spread_in_decades": 4.5}, {"celsius": 200, "log10_per_second": {"r²SCAN+rVV10": -15.5, "CCSD(T) on a cluster": -19.0, "HSE06-D3(BJ)": -17.3, "rev-vdW-DF2": -15.8, "RPBE": -20.0, "ωB97M-V": -18.1}, "spread_in_decades": 3.5}, {"celsius": 300, "log10_per_second": {"r²SCAN+rVV10": -12.4, "CCSD(T) on a cluster": -15.3, "HSE06-D3(BJ)": -13.9, "rev-vdW-DF2": -12.7, "RPBE": -16.2, "ωB97M-V": -14.5}, "spread_in_decades": 2.9}, {"celsius": 400, "log10_per_second": {"r²SCAN+rVV10": -10.2, "CCSD(T) on a cluster": -12.7, "HSE06-D3(BJ)": -11.5, "rev-vdW-DF2": -10.5, "RPBE": -13.5, "ωB97M-V": -12.1}, "spread_in_decades": 2.5}]}, {"of": "From the adsorbed complex over the saddle. The molecule can desorb instead, so this doesn't rank gases by how readily they react.", "rates": [{"celsius": 100, "log10_per_second": {"r²SCAN+rVV10": -18.1, "CCSD(T) on a cluster": -21.4, "HSE06-D3(BJ)": -19.9, "rev-vdW-DF2": -17.8, "RPBE": -18.2, "ωB97M-V": -20.2}, "spread_in_decades": 3.6}, {"celsius": 200, "log10_per_second": {"r²SCAN+rVV10": -11.6, "CCSD(T) on a cluster": -14.2, "HSE06-D3(BJ)": -13.0, "rev-vdW-DF2": -11.4, "RPBE": -11.7, "ωB97M-V": -13.3}, "spread_in_decades": 2.8}, {"celsius": 300, "log10_per_second": {"r²SCAN+rVV10": -7.3, "CCSD(T) on a cluster": -9.5, "HSE06-D3(BJ)": -8.5, "rev-vdW-DF2": -7.1, "RPBE": -7.4, "ωB97M-V": -8.7}, "spread_in_decades": 2.4}, {"celsius": 400, "log10_per_second": {"r²SCAN+rVV10": -4.4, "CCSD(T) on a cluster": -6.2, "HSE06-D3(BJ)": -5.3, "rev-vdW-DF2": -4.2, "RPBE": -4.4, "ωB97M-V": -5.5}, "spread_in_decades": 2.0}]}, {"of": "Backwards from the path's end over the saddle. The molecule can desorb instead, so this doesn't rank gases by how readily they react.", "rates": [{"celsius": 100, "log10_per_second": {"r²SCAN+rVV10": -28.0, "CCSD(T) on a cluster": -31.9, "HSE06-D3(BJ)": -28.6, "rev-vdW-DF2": -26.2, "RPBE": null, "ωB97M-V": -30.3}, "spread_in_decades": 5.7}, {"celsius": 200, "log10_per_second": {"r²SCAN+rVV10": -19.6, "CCSD(T) on a cluster": -22.7, "HSE06-D3(BJ)": -20.1, "rev-vdW-DF2": -18.2, "RPBE": null, "ωB97M-V": -21.4}, "spread_in_decades": 4.5}, {"celsius": 300, "log10_per_second": {"r²SCAN+rVV10": -14.1, "CCSD(T) on a cluster": -16.6, "HSE06-D3(BJ)": -14.5, "rev-vdW-DF2": -13.0, "RPBE": null, "ωB97M-V": -15.6}, "spread_in_decades": 3.6}, {"celsius": 400, "log10_per_second": {"r²SCAN+rVV10": -10.2, "CCSD(T) on a cluster": -12.4, "HSE06-D3(BJ)": -10.6, "rev-vdW-DF2": -9.3, "RPBE": null, "ωB97M-V": -11.5}, "spread_in_decades": 3.1}]}]}, "states": {"about": "All of these are r²SCAN+rVV10's, unless a key names another method. An atom's number is its place in the cell, and a bonded neighbour is any atom within about 1.3 times the sum of the covalent radii, which at a saddle can be a mere contact. Energies count from the surface before the step, with any arriving gas far away. An imaginary wavenumber is from DFT's curvature along a direction that the optimiser's model gave, so its size is a lower limit. Stiff vibrations are the harmonic ones above 1300 cm⁻¹, of the atoms around the reacting bonds alone. A slab's gap and edges are those of the whole thin slab at its k-points, surface states and underside included, so they aren't the material's own. Where a molecule has no bound empty level, its LUMO is a state of its box. The dipole is the whole cell's, and is positive where its positive end is on top.", "in_order": [{"state": "the surface before the step", "is": "a minimum", "lengths_Å": {"Si112–C115": 1.86}, "bonded_neighbours_Å": {"Si112": "O98 1.62, O129 1.64, O124 1.64, C115 1.86", "C115": "H121 1.10, H122 1.10, C114 1.54, Si112 1.86"}, "bader_charges_e": {"Si112": 3.22, "C115": -0.76}, "gap_eV": {"r²SCAN+rVV10": 6.18, "HSE06-D3(BJ)": 7.07}, "band_edges_from_the_vacuum_eV": {"r²SCAN+rVV10": {"highest_filled": -7.12, "lowest_empty": -0.93}, "HSE06-D3(BJ)": {"highest_filled": -7.84, "lowest_empty": -0.77}}, "dipole_e_Å": 0.48}, {"state": "the arriving gas", "is": "a molecule of H₂O", "lengths_Å": {"O133–H134": 0.96}, "stiff_vibrations_per_cm": [1642, 3811, 3913], "bonded_neighbours_Å": {"O133": "H134 0.96, H135 0.96", "H134": "O133 0.96"}, "bader_charges_e": {"O133": -1.13, "H134": 0.57}, "homo_lumo_gap_eV": {"r²SCAN+rVV10": 7.22, "HSE06-D3(BJ)": 7.97}}, {"state": "the adsorbed complex", "is": "a minimum off the path, the lowest that was found with the gas whole, which may lie at another site", "energy_eV": -0.75, "lengths_Å": {"O133–H134": 0.97, "O133–H101": 1.64, "H134–O106": 1.89}, "bonded_neighbours_Å": {"H101": "O97 0.99", "O106": "H110 0.97, Si83 1.63", "O133": "H134 0.97, H135 0.97", "H134": "O133 0.97"}, "bader_charges_e": {"H101": 0.66, "O106": -1.45, "O133": -1.22, "H134": 0.62, "sum over the atoms from the gas": 0.01}, "gap_eV": {"r²SCAN+rVV10": 6.25, "HSE06-D3(BJ)": 7.15}, "dipole_e_Å": 0.45}, {"state": "the path's start", "is": "a minimum", "energy_eV": -0.13, "lengths_Å": {"H134–C115": 3.0, "Si112–O133": 3.53, "O133–H134": 0.97, "Si112–C115": 1.84}, "bonded_neighbours_Å": {"Si112": "O98 1.62, O129 1.64, O124 1.66, C115 1.84", "C115": "H122 1.10, H121 1.10, C114 1.54, Si112 1.84", "O133": "H135 0.96, H134 0.97", "H134": "O133 0.97"}, "bader_charges_e": {"Si112": 3.22, "C115": -0.78, "O133": -1.17, "H134": 0.59, "sum over the atoms from the gas": -0.01}, "gap_eV": {"r²SCAN+rVV10": 6.14, "HSE06-D3(BJ)": 7.02}, "dipole_e_Å": 0.46}, {"state": "the saddle", "is": "a saddle", "energy_eV": 1.67, "lengths_Å": {"H134–C115": 1.33, "Si112–O133": 1.89, "O133–H134": 1.28, "Si112–C115": 2.16}, "angles_deg": {"O133–H134–C115": 161, "Si112–C115–H134": 55, "H134–O133–Si112": 65, "C115–Si112–O133": 79}, "imaginary_wavenumber_per_cm": 1085, "bonded_neighbours_Å": {"Si112": "O124 1.65, O129 1.65, O98 1.66, O133 1.89, H134 1.78, C115 2.16", "C115": "H121 1.09, H122 1.11, H134 1.33, C114 1.53, Si112 2.16", "O133": "H135 0.96, Si112 1.89", "H134": "C115 1.33, Si112 1.78"}, "bader_charges_e": {"Si112": 3.26, "C115": -0.62, "O133": -1.31, "H134": 0.42}, "gap_eV": {"r²SCAN+rVV10": 5.95, "HSE06-D3(BJ)": 6.74}, "dipole_e_Å": 0.64}, {"state": "the path's end", "is": "a minimum", "energy_eV": -1.4, "lengths_Å": {"H134–C115": 1.1, "Si112–O133": 1.61, "O133–H134": 2.85, "Si112–C115": 4.31}, "bonded_neighbours_Å": {"Si112": "O98 1.61, O133 1.61, O129 1.63, O124 1.63", "C115": "H121 1.09, H122 1.10, H134 1.10, C114 1.52", "O133": "H135 0.96, Si112 1.61", "H134": "C115 1.10"}, "bader_charges_e": {"Si112": 3.34, "C115": 0.02, "O133": -1.46, "H134": -0.03}, "gap_eV": {"r²SCAN+rVV10": 6.49, "HSE06-D3(BJ)": 7.58}, "dipole_e_Å": 0.34}, {"state": "the surface after the step", "is": "a minimum", "lengths_Å": {"Si112–O133": 1.62}, "stiff_vibrations_per_cm": [3884], "bonded_neighbours_Å": {"Si112": "O98 1.61, O133 1.62, O129 1.62, O124 1.63", "O133": "H135 0.96, Si112 1.62"}, "bader_charges_e": {"Si112": 3.34, "O133": -1.44}, "gap_eV": {"r²SCAN+rVV10": 6.51, "HSE06-D3(BJ)": 7.53}, "band_edges_from_the_vacuum_eV": {"r²SCAN+rVV10": {"highest_filled": -7.69, "lowest_empty": -1.18}, "HSE06-D3(BJ)": {"highest_filled": -8.57, "lowest_empty": -1.04}}, "dipole_e_Å": 0.31}, {"state": "the leaving gas", "is": "a molecule of C₃H₈", "lengths_Å": {"H134–C115": 1.09}, "bonded_neighbours_Å": {"C115": "H121 1.09, H122 1.09, H134 1.09, C114 1.52", "H134": "C115 1.09"}, "bader_charges_e": {"C115": 0.05, "H134": -0.02}, "homo_lumo_gap_eV": {"r²SCAN+rVV10": 7.93, "HSE06-D3(BJ)": 8.32}}]}, "structures": {"about": "Positions in Å of the reacting groups and the atoms that hold them, with the vacuum along +z. The slab is periodic in its plane, so two bonded atoms may be printed a cell apart. The minima and saddles are r²SCAN+rVV10's.", "the path's start": "O98 1.32 11.32 13.75; Si112 1.52 11.25 15.36; C113 0.66 8.04 15.99; C114 -0.36 9.12 15.64; C115 0.04 10.51 16.16; H116 0.29 7.05 15.70; H117 1.60 8.20 15.46; H118 0.86 8.03 17.06; H119 -0.52 9.15 14.56; H120 -1.33 8.86 16.07; H121 -0.78 11.23 16.00; H122 0.19 10.48 17.25; O124 1.68 12.82 15.89; O129 2.95 10.48 15.57; O133 1.35 12.34 18.72; H134 1.10 12.73 17.87; H135 0.76 12.75 19.36", "the saddle": "O98 1.26 11.26 13.83; Si112 1.59 11.23 15.46; C113 -0.09 8.19 16.25; C114 -0.67 9.20 15.27; C115 -0.48 10.65 15.73; H116 -0.33 7.17 15.94; H117 1.00 8.26 16.29; H118 -0.48 8.34 17.26; H119 -0.23 9.05 14.29; H120 -1.74 9.02 15.14; H121 -0.84 11.40 15.02; H122 -1.12 10.82 16.61; O124 1.91 12.84 15.57; O129 2.84 10.15 15.34; O133 1.48 11.09 17.34; H134 0.39 10.84 16.72; H135 1.82 10.27 17.72", "the path's end": "O98 1.10 11.15 13.93; Si112 1.81 11.39 15.36; C113 -0.10 8.01 15.92; C114 -1.60 8.19 15.76; C115 -2.05 9.61 16.06; H116 0.20 6.97 15.75; H117 0.44 8.62 15.19; H118 0.23 8.30 16.92; H119 -1.89 7.93 14.74; H120 -2.13 7.49 16.42; H121 -3.14 9.72 15.96; H122 -1.79 9.90 17.08; O124 2.35 12.93 15.34; O129 3.13 10.46 15.56; O133 0.79 11.18 16.60; H134 -1.61 10.32 15.35; H135 -0.07 10.78 16.45"}, "notes_on_the_results": {"doubts": ["The path's start lies 0.62 eV above the adsorbed complex. No path up to it was converged, so a higher saddle may lie there. Or a much easier way may start from that complex."]}, "run_times": ["search for the lowest product with the learned potential PET-MAD and D3(BJ), 2 runs (135 to 138 atoms): 805 to 911 s each on 16 vCPUs (AMD EPYC, Intel Xeon).", "first guesses at the step's saddles with the learned potential PET-MAD and D3(BJ), 2 runs (135 to 138 atoms): 529 to 552 s each on 16 vCPUs (AMD EPYC, Intel Xeon).", "relaxations with a learned potential, and not DFT, 3 runs (124 to 135 atoms): 29 to 41 s each on one shared H100.", "checks of the proposed structures with the learned potential PET-MAD and D3(BJ), 3 runs (135 to 138 atoms): 41 to 325 s each on 8 vCPUs (AMD EPYC, Intel Xeon).", "r²SCAN+rVV10 relaxation in our DFT code, with the learned potential PET-MAD choosing the steps, 16 runs (112 to 135 atoms): 32 to 104 s each on 16 vCPUs (AMD EPYC, AMD EPYC 9755, Intel Xeon, Intel Xeon Platinum 8259CL).", "r²SCAN+rVV10 single point in our DFT code, with a search for lower electronic states, 19 runs (112 to 135 atoms): 43 to 247 s each on 16 vCPUs (AMD EPYC, Intel Xeon, Intel Xeon Platinum 8488C).", "r²SCAN+rVV10 relaxation of a molecule in our DFT code, with the learned potential PET-MAD choosing the steps, 4 runs (3 to 26 atoms): 12 to 72 s each on 8 vCPUs (AMD EPYC, AMD EPYC 9755).", "r²SCAN+rVV10 single point of a molecule in our DFT code, with a search for lower electronic states, 4 runs (3 to 26 atoms): 15 to 53 s each on 8 vCPUs (AMD EPYC, Intel Xeon).", "search for the step's paths with the learned potential PET-MAD and D3(BJ) (135 atoms): 5,114 s on 16 vCPUs (Intel Xeon).", "searches for saddles and their ends with a learned potential, and not DFT, 3 runs (135 atoms): 49 to 93 s each on one shared H100.", "turning groups about their bonds, with no energies: 3 s on 4 vCPUs (AMD EPYC).", "r²SCAN+rVV10 search for saddles and their ends in our DFT code, with the learned potential PET-MAD choosing the steps (135 atoms): 967 s on 16 vCPUs (AMD EPYC).", "rev-vdW-DF2 single point in our DFT code, with a search for lower electronic states, 2 runs (124 to 132 atoms): 65 to 110 s each on 16 vCPUs (Intel Xeon).", "RPBE single point in our DFT code, with a search for lower electronic states, 2 runs (124 to 132 atoms): 28 to 32 s each on 16 vCPUs (AMD EPYC).", "HSE06-D3(BJ) single point in our DFT code, with a search for lower electronic states, 2 runs (124 to 132 atoms): 415 to 571 s each on 16 vCPUs (Intel Xeon).", "ωB97M-V single point in our DFT code, with a search for lower electronic states, 2 runs (124 to 132 atoms): 941 to 1,047 s each on 16 vCPUs (Intel Xeon).", "rev-vdW-DF2 single point of a molecule in our DFT code, with a search for lower electronic states, 2 runs (3 to 11 atoms): 11 to 51 s each on 8 vCPUs (AMD EPYC, Intel Xeon).", "RPBE single point of a molecule in our DFT code, with a search for lower electronic states, 2 runs (3 to 11 atoms): 6 to 28 s each on 8 vCPUs (AMD EPYC, Intel Xeon).", "HSE06-D3(BJ) single point of a molecule in our DFT code, with a search for lower electronic states, 2 runs (3 to 11 atoms): 12 to 58 s each on 8 vCPUs (AMD EPYC, Intel Xeon).", "ωB97M-V single point of a molecule in our DFT code, with a search for lower electronic states, 2 runs (3 to 11 atoms): 34 to 297 s each on 8 vCPUs (AMD EPYC, Intel Xeon).", "rev-vdW-DF2 single points on 5 structures in our DFT code, with a search for lower electronic states (135 atoms): 531 s on 16 vCPUs (AMD EPYC 9755).", "RPBE single points on 5 structures in our DFT code, with a search for lower electronic states (135 atoms): 343 s on 16 vCPUs (AMD EPYC 9755).", "HSE06-D3(BJ) single points on 5 structures in our DFT code, with a search for lower electronic states (135 atoms): 73 s on one H100.", "ωB97M-V single points on 5 structures in our DFT code, with a search for lower electronic states (135 atoms): 133 s on one H100.", "r²SCAN+rVV10 force constants by finite differences in our DFT code, 6 runs (124 to 135 atoms): 381 to 2,694 s each on 16 vCPUs (Intel Xeon, Intel Xeon Platinum 8375C, Intel Xeon Platinum 8488C).", "r²SCAN+rVV10 force constants by finite differences in our DFT code, 2 runs (3 to 11 atoms): 35 to 570 s each on 8 vCPUs (AMD EPYC, Intel Xeon).", "search for paths from the adsorbed complex with the learned potential PET-MAD and D3(BJ) (135 atoms): 3,354 s on 8 vCPUs (AMD EPYC 9755).", "r²SCAN+rVV10 search for a saddle in our DFT code, with the learned potential PET-MAD choosing the steps (135 atoms): 242 s on 16 vCPUs (AMD EPYC 9755).", "single points of a molecule or a capped cluster in HSE06-D3(BJ), ωB97M-V, r²SCAN+rVV10, in a triple-zeta basis, in our DFT code, 8 runs (3 to 20 atoms): 4 to 264 s each on 8 vCPUs (AMD EPYC, AMD EPYC 9755, Intel Xeon).", "CCSD(T) of a molecule or a capped cluster in a triple-zeta basis, with MP2 in a quadruple-zeta one, in our DFT code, 5 runs (17 to 20 atoms): 63 to 199 s each on 16 vCPUs (AMD EPYC, AMD EPYC 9755, Intel Xeon).", "CCSD(T) of a molecule or a capped cluster in a triple-zeta basis, with MP2 in a quadruple-zeta one, in our DFT code, 3 runs (3 to 11 atoms): 4 to 106 s each on 8 vCPUs (AMD EPYC, Intel Xeon)."]}